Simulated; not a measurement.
{"formula": "HfO2", "space_group": "P2_1/c", "property": "a dopant's or impurity's charge states, levels and formation energy", "of": {"defect": "Br on O's site", "site": ["O", "4e", 0.4299, 0.1661, 0.6561]}, "series": ["Guests on O's site in HfO2 (P2_1/c)", "Br on O's site in different crystals"], "results": {"r²SCAN": {"method": {"name": "r²SCAN supercell at one k-point, searched from several starting structures in PBEsol, with more supplied afterwards, corrected for its size, and set against HSE06's band edges, with the energies of the states that are stable or nearly so from a larger supercell of 144 atoms", "program": "VASP 6.6.1 for the supercells and the alignment of the band edges, and our DFT code for the host's permittivities, gap in HSE06 and competing phases, with our own scripts for the search, the relaxations and the size correction", "known_error": "As it's run here, 16 levels of single donors were 0.12 eV from measured ones on average, or 39% of their mean depth. It gave no value for 4 more, which may be the harder ones. The tests of the method as it's run here weren't blind: the calculation, and our rules for which values count, were refined after results on those cases had been seen, though nothing was fitted to them. With earlier builds and no larger supercell, a blind test missed our pass mark on 20 donors, whose depths were 0.15 eV from measured ones on average (75% of the mean depth). Formation energies were checked only for 8 interstitial 3d metals in Si, and were 0.43 eV (16%) from measured ones on average, and mostly too low.", "formation_energies": "They are VASP's, all lowered by 0.14 eV, which is our DFT code's difference from it on single points at a charge of +1, each with its own elements. That is because VASP's PAW files here are lighter. At a charge of +5 the shifted energy still lies about 0.12 eV above our DFT code's."}, "values": {"host_band_gap_in_HSE06_eV": 5.68, "stable_charges": [5, 4, 3, 1, 0], "further_charges_may_be_stable": true, "transition_levels": [{"charges": "+5/+4", "above_valence_band_eV": 0.07, "below_conduction_band_eV": 5.61}, {"charges": "+4/+3", "above_valence_band_eV": 0.17, "below_conduction_band_eV": 5.52}, {"charges": "+3/+1", "above_valence_band_eV": 0.86, "below_conduction_band_eV": 4.83}, {"charges": "+1/0", "above_valence_band_eV": null, "below_conduction_band_eV": null}], "formation_energy_with_fermi_level_at_valence_band_top_eV": {"+5": -2.54, "+4": -2.46, "+3": -2.3, "+2": -1.27, "+1": -0.58, "0": null, "-1": 10.06}, "formation_energy_with_fermi_level_in_mid_gap_eV": 2.26, "growth_for_these_energies": {"favours_the_defect": "most", "chemical_potentials_from_elements_at_0_K_eV": {"Br": -1.93, "O": -5.57}, "in_equilibrium_with": ["solid HfBr (structure by analogy)", "solid HfBr₄ (structure by analogy)"]}, "unpaired_electrons": {"+5": 0, "+4": 1, "+3": 0, "+1": 0, "0": 1}, "capture_of_a_carrier": {"charge_before": 3, "captures": "electron", "zero_phonon_line_eV": 4.66, "relaxation_energy_eV": 2.53, "mean_phonon_energy_meV": 52, "huang_rhys_factor": 48.5, "classical_barrier_to_nonradiative_capture_eV": 0.45, "emission_peak_if_radiative_eV": 2.13, "emission_width_at_300_K_eV": 0.98}}, "bader_charges": {"method": "Bader's partition of r²SCAN's density in our DFT code, on VASP's structures and spins, in units of e. They are usually much smaller than formal charges.", "by_the_cell's_charge": {"+5": {"guest": 1.05, "atom_that_it_replaces": -1.34, "nearest_neighbours": [{"element": "O", "count": 3, "mean_charge": -1.08, "in_the_perfect_crystal": -1.34}]}, "+4": {"guest": 0.41, "atom_that_it_replaces": -1.34, "nearest_neighbours": [{"element": "O", "count": 3, "mean_charge": -1.09, "in_the_perfect_crystal": -1.34}]}, "+3": {"guest": 0.18, "atom_that_it_replaces": -1.34, "nearest_neighbours": [{"element": "O", "count": 2, "mean_charge": -1.13, "in_the_perfect_crystal": -1.34}]}, "+1": {"guest": -0.6, "atom_that_it_replaces": -1.34, "nearest_neighbours": [{"element": "Hf", "count": 4, "mean_charge": 2.67, "in_the_perfect_crystal": 2.73}, {"element": "O", "count": 8, "mean_charge": -1.36, "in_the_perfect_crystal": -1.37}]}}}, "second_code": {"method": "Our DFT code repeated the stable states in r²SCAN as single points on VASP's structures and spins, with its own PAW files and its own energies of the elements. It then searched each for a lower electronic state, with the spin free and the atoms held. The structures, the band edges, any change in a larger supercell and any hydrogen-like estimate are taken from the first calculation, so those aren't checked. For a localised carrier only the closed shell at its structure was repeated, since its energy is taken from that.", "levels_above_valence_band": {"(+5/+4)": {"VASP_eV": 0.07, "dft_eV": 0.14, "difference_as_percent_of_the_gap": 1.1}, "(+4/+3)": {"VASP_eV": 0.17, "dft_eV": 0.18, "difference_as_percent_of_the_gap": 0.2}, "(+3/+1)": {"VASP_eV": 0.86, "dft_eV": 0.88, "difference_as_percent_of_the_gap": 0.4}}, "formation_energy_from_the_elements_in_mid_gap": {"VASP_eV": 6.04, "dft_eV": 5.9, "difference_as_percent": -2.3}, "search_by_charge": {"+5": "It found no state more than 0.05 eV lower.", "+4": "It found no state more than 0.05 eV lower.", "+3": "It found no state more than 0.05 eV lower.", "+1": "It found no state more than 0.05 eV lower."}}, "g0w0": {"method": "Our DFT code ran G₀W₀ from r²SCAN, without spin–orbit coupling, on the host's own cell, with a k-mesh of 3×3×3, and on the defect's closed shells, with the supercell's 72 sites and one k-point. A closed shell's quasiparticle gives the level with the atoms held, and our own code corrects that for the cell's size, taking its charge as a point. VASP's energy of the relaxation that follows is added where an electron leaves, and subtracted where one arrives. A level that takes several electrons at once is the mean of its steps. These levels weren't converged in the cell's size or checked against measurements, and a d or f level can depend strongly on the functional from which G₀W₀ starts.", "host's_gap_eV": 6.11, "levels": {"(+5/+4)": {"r²SCAN's_level_as_percent_of_HSE06's_gap": 1, "G₀W₀'s_level_above_its_valence_band_eV": 0.25, "as_percent_of_its_gap": 4, "steps": [{"from_charge": 5, "to_charge": 4, "G₀W₀'s_level_with_the_atoms_held_eV": 2.28, "r²SCAN's_relaxation_energy_eV": 1.95, "change_in_a_larger_supercell_eV": -0.08}]}, "(+3/+1)": {"r²SCAN's_level_as_percent_of_HSE06's_gap": 15, "no_value_in_G₀W₀": "Some of the charge went to a band."}}}}, "HSE06": {"method": {"name": "HSE06 supercell at one k-point, with the atoms relaxed from where r²SCAN left them after a search in PBEsol, and from the structures that were supplied afterwards, and corrected for its size, with r²SCAN's changes of energy in a larger supercell of 144 atoms", "program": "Our DFT code, after the semilocal runs in VASP 6.6.1, with our own scripts for the search, the relaxations and the size correction", "known_error": "As it's run here, 19 levels of single donors were 0.10 eV from measured ones on average, or 32% of their mean depth. It gave no value for 1 more, which may be the harder ones. The tests of the method as it's run here weren't blind: the calculation, and our rules for which values count, were refined after results on those cases had been seen, though nothing was fitted to them. With an earlier build of VASP, no larger supercell and the atoms held, a blind test missed our pass mark on 20 donors, whose depths were 0.13 eV from measured ones on average (59% of the mean depth)."}, "values": {"host_band_gap_eV": 5.72, "stable_charges": [5, 3, 1, 0, -1], "further_charges_may_be_stable": true, "transition_levels": [{"charges": "+5/+3", "above_valence_band_eV": 0.26, "below_conduction_band_eV": 5.46}, {"charges": "+3/+1", "above_valence_band_eV": 0.91, "below_conduction_band_eV": 4.81}, {"charges": "+1/0", "above_valence_band_eV": 5.22, "below_conduction_band_eV": 0.5}, {"charges": "0/-1", "above_valence_band_eV": 5.5, "below_conduction_band_eV": 0.22}]}}, "DD-RSH-CAM": {"method": {"name": "DD-RSH-CAM supercell at one k-point, with the atoms relaxed from where r²SCAN left them after a search in PBEsol, and from the structures that were supplied afterwards, and corrected for its size, with r²SCAN's changes of energy in a larger supercell of 144 atoms", "program": "Our DFT code, after the semilocal runs in VASP 6.6.1, with our own scripts for the search, the relaxations and the size correction", "known_error": "As it's run here, 20 levels of single donors were 0.15 eV from measured ones on average, or 50% of their mean depth, and mostly too deep. The tests of the method as it's run here weren't blind: the calculation, and our rules for which values count, were refined after results on those cases had been seen, though nothing was fitted to them. With an earlier build of VASP, no larger supercell and the atoms held, a blind test missed our pass mark on 17 donors, whose depths were 0.19 eV from measured ones on average (79% of the mean depth)."}, "values": {"host_band_gap_eV": 6.84, "stable_charges": [5, 4, 3, 1, 0, -1], "further_charges_may_be_stable": true, "transition_levels": [{"charges": "+5/+4", "above_valence_band_eV": 0.94, "below_conduction_band_eV": 5.9}, {"charges": "+4/+3", "above_valence_band_eV": 1.06, "below_conduction_band_eV": 5.78}, {"charges": "+3/+1", "above_valence_band_eV": 1.59, "below_conduction_band_eV": 5.26}, {"charges": "+1/0", "above_valence_band_eV": 5.99, "below_conduction_band_eV": 0.85}, {"charges": "0/-1", "above_valence_band_eV": 6.28, "below_conduction_band_eV": 0.56}]}}}, "agreement": "The functionals r²SCAN, HSE06 and DD-RSH-CAM agree that this defect can turn positive (a donor level), but not on whether it can also turn negative (an acceptor level): in r²SCAN it is stable at a charge of +5, +4, +3, +1 and 0; in HSE06 at +5, +3, +1, 0 and −1; in DD-RSH-CAM at +5, +4, +3, +1, 0 and −1. A level counts here however deep it is, and needn't dope the crystal. Further charges may be stable in each. Of the levels that can be compared, (+5/+4) differs most: r²SCAN and DD-RSH-CAM put it 1% and 14% of the way up their gaps, and differ by 13% of the gap. Levels that aren't settled in r²SCAN are left out of this comparison, and may differ more. These results aren't independent: they share the structures that were supplied, the hybrids otherwise start from r²SCAN's structures and spins, or from each other's, and try no other charge, and r²SCAN takes HSE06's band edges.", "formation_energy_from_the_elements_in_mid_gap": {"about": "The guest comes from its element at 0 K, and any atom that it replaces returns to its own, so no compound limits their chemical potentials. The Fermi level is in the middle of HSE06's gap, and each method has its own lowest charge there. The elements have r²SCAN's structures and magnetic orders in each method, but for weak moments and moves worth under 0.05 eV, and any change that r²SCAN found in a larger supercell is added in each, unless the notes on HSE06 say otherwise. Unless it's noted otherwise, the r²SCAN and rev-vdW-DF2 values are VASP's, shifted by our DFT code's difference from it on single points in r²SCAN. The HSE06 value comes from the same code and supercells as its levels, with no dispersion forces. The rev-vdW-DF2 value comes from single points in VASP on r²SCAN's structures and spins, at each charge within 0.5 eV of the lowest in r²SCAN. HSE06's and rev-vdW-DF2's formation energies haven't been checked against measurements.", "r²SCAN": {"program": "VASP, shifted towards our DFT code", "charge": 1, "energy_eV": 5.9}, "HSE06": {"program": "our DFT code", "charge": 1, "energy_eV": 5.74, "by_charge_with_fermi_level_at_valence_band_top_eV": {"+5": 0.53, "+3": 1.05, "+1": 2.88, "0": 8.1, "−1": 13.6}}, "rev-vdW-DF2": {"program": "VASP, shifted towards our DFT code", "charge": 1, "energy_eV": 5.78}, "agreement": {"on_the_sign": "they agree", "spread_eV": 0.16, "spread_as_percent_of_the_mean_size": 3}}, "explaining_quantities": {"about": "These are for the first supercell, and the charges that came out stable, except those whose energy is only an estimate. Each functional relaxes from the last one's structure, and stops once it's predicted to gain under 8 meV more (16 in r²SCAN, after its first step), so distances may be a few hundredths of an Å off its own minimum, or still the last one's. One k-point can split bonds that should be equal, by as much as 6% for a soft centre in a narrow gap, and so a splitting of that size doesn't show a real distortion. A guest's move off its site may be false too. Orbitals are Kohn–Sham ones at the supercell's one k-point, which misses the band edges, and count from that functional's own valence-band top with no correction for the cell's charge, so they aren't transition levels. The nearest atoms needn't all be bonded.", "host_band_edges_on_r²SCAN's_structure_with_the_mean_potentials_aligned": {"r²SCAN": {"valence_band_top_eV": 0.0, "conduction_band_bottom_eV": 4.55}, "HSE06": {"valence_band_top_eV": -0.7, "conduction_band_bottom_eV": 4.98}}, "host_static_permittivity_in_r²SCAN_principal_values": [14.6, 18.2, 20.1], "r²SCAN": {"moments_and_shares": "within VASP's atomic spheres", "nearest_atoms_of_the_replaced_atom_Å": {"Hf": [2.04, 2.05, 2.13], "O": [2.53]}, "by_charge": {"+5": {"nearest_atoms_Å": {"O": [1.79, 1.91, 1.93], "Hf": [2.61]}, "guest_off_its_site_Å": 1.86, "largest_move_of_a_host_atom_Å": 0.47, "the_cell's_moment_μB": 0, "highest_filled_orbital": {"eV": -0.21, "percent_on_the_guest": 0}, "lowest_empty_orbital": {"eV": 1.69, "percent_on_the_guest": 36}}, "+4": {"nearest_atoms_Å": {"O": [1.97, 2.01, 2.36], "Hf": [2.58]}, "guest_off_its_site_Å": 1.69, "largest_move_of_a_host_atom_Å": 0.45, "the_cell's_moment_μB": 1, "moment_on_the_guest_μB": 0.18, "highest_filled_orbital": {"eV": -0.18, "percent_on_the_guest": 0}, "lowest_empty_orbital": {"eV": 0.71, "percent_on_the_guest": 22}}, "+3": {"nearest_atoms_Å": {"O": [2.04, 2.04, 2.65], "Hf": [2.54]}, "guest_off_its_site_Å": 1.49, "largest_move_of_a_host_atom_Å": 0.44, "the_cell's_moment_μB": 0, "highest_filled_orbital": {"eV": -0.15, "percent_on_the_guest": 11}, "lowest_empty_orbital": {"eV": 2.65, "percent_on_the_guest": 38}}, "+1": {"no_atom_moved_in_this_functional": true, "nearest_atoms_Å": {"Hf": [2.48, 2.49, 2.7, 3.02], "O": [2.62, 2.71, 2.71, 2.79, 2.85, 2.92, 2.94, 2.95]}, "guest_off_its_site_Å": 0.78, "largest_move_of_a_host_atom_Å": 0.38, "the_cell's_moment_μB": 0, "highest_filled_orbital": {"eV": -0.02, "percent_on_the_guest": 20}, "lowest_empty_orbital": {"eV": 4.65, "percent_on_the_guest": 1}}, "0": {"is_settled": false, "nearest_atoms_Å": {"Hf": [2.48, 2.48, 2.7], "O": [2.62, 2.7, 2.74, 2.82, 2.85, 2.93, 2.95, 3.0, 3.03]}, "guest_off_its_site_Å": 0.76, "largest_move_of_a_host_atom_Å": 0.43, "percent_of_the_trapped_carrier_on_the_guest": 1}}}, "HSE06": {"moments_and_shares": "Hirshfeld's and Voronoi's, in our DFT code", "nearest_atoms_of_the_replaced_atom_Å": {"Hf": [2.04, 2.05, 2.13], "O": [2.53]}, "by_charge": {"+5": {"nearest_atoms_Å": {"O": [1.75, 1.88, 1.9], "Hf": [2.6]}, "guest_off_its_site_Å": 1.86, "largest_move_of_a_host_atom_Å": 0.46, "the_cell's_moment_μB": 0, "highest_filled_orbital": {"eV": -0.18, "percent_on_the_guest": 0}, "lowest_empty_orbital": {"eV": 3.19, "percent_on_the_guest": 35}}, "+3": {"nearest_atoms_Å": {"O": [1.98, 2.0, 2.61], "Hf": [2.55]}, "guest_off_its_site_Å": 1.54, "largest_move_of_a_host_atom_Å": 0.44, "the_cell's_moment_μB": 0, "highest_filled_orbital": {"eV": 0.0, "percent_on_the_guest": 21}, "lowest_empty_orbital": {"eV": 4.33, "percent_on_the_guest": 36}}, "+1": {"nearest_atoms_Å": {"Hf": [2.48, 2.48, 2.7, 3.02], "O": [2.62, 2.71, 2.71, 2.8, 2.85, 2.92, 2.94, 2.94]}, "guest_off_its_site_Å": 0.78, "largest_move_of_a_host_atom_Å": 0.39, "the_cell's_moment_μB": 0, "highest_filled_orbital": {"eV": 0.08, "percent_on_the_guest": 24}, "lowest_empty_orbital": {"eV": 5.83, "percent_on_the_guest": 2}}, "0": {"nearest_atoms_Å": {"Hf": [2.49, 2.5, 2.69, 3.04], "O": [2.6, 2.7, 2.74, 2.81, 2.85, 2.93, 2.95, 2.98]}, "guest_off_its_site_Å": 0.78, "largest_move_of_a_host_atom_Å": 0.44, "the_cell's_moment_μB": 1, "moment_on_the_guest_μB": 0.02, "highest_filled_orbital": {"eV": 4.64, "percent_on_the_guest": 2}, "lowest_empty_orbital": {"eV": 5.83, "percent_on_the_guest": 2}}, "-1": {"nearest_atoms_Å": {"Hf": [2.49, 2.5, 2.69], "O": [2.58, 2.69, 2.75, 2.84, 2.84, 2.91, 2.97, 3.02, 3.03]}, "guest_off_its_site_Å": 0.76, "largest_move_of_a_host_atom_Å": 0.48, "the_cell's_moment_μB": 0, "highest_filled_orbital": {"eV": 4.75, "percent_on_the_guest": 2}, "lowest_empty_orbital": {"eV": 5.89, "percent_on_the_guest": 1}}}}, "DD-RSH-CAM": {"moments_and_shares": "Hirshfeld's and Voronoi's, in our DFT code", "nearest_atoms_of_the_replaced_atom_Å": {"Hf": [2.04, 2.05, 2.13], "O": [2.52, 2.56]}, "by_charge": {"+5": {"nearest_atoms_Å": {"O": [1.73, 1.87, 1.88], "Hf": [2.61, 2.7]}, "guest_off_its_site_Å": 1.86, "largest_move_of_a_host_atom_Å": 0.47, "the_cell's_moment_μB": 0, "highest_filled_orbital": {"eV": -0.18, "percent_on_the_guest": 0}, "lowest_empty_orbital": {"eV": 4.44, "percent_on_the_guest": 34}}, "+4": {"nearest_atoms_Å": {"O": [1.93, 1.97, 2.36], "Hf": [2.58, 2.64]}, "guest_off_its_site_Å": 1.71, "largest_move_of_a_host_atom_Å": 0.44, "the_cell's_moment_μB": 1, "moment_on_the_guest_μB": 0.15, "highest_filled_orbital": {"eV": -0.15, "percent_on_the_guest": 8}, "lowest_empty_orbital": {"eV": 3.59, "percent_on_the_guest": 16}}, "+3": {"nearest_atoms_Å": {"O": [1.96, 1.98, 2.61], "Hf": [2.55, 2.65]}, "guest_off_its_site_Å": 1.58, "largest_move_of_a_host_atom_Å": 0.44, "the_cell's_moment_μB": 0, "highest_filled_orbital": {"eV": 0.13, "percent_on_the_guest": 24}, "lowest_empty_orbital": {"eV": 5.68, "percent_on_the_guest": 35}}, "+1": {"nearest_atoms_Å": {"Hf": [2.49, 2.5, 2.71, 3.03], "O": [2.62, 2.7, 2.7, 2.8, 2.85, 2.91, 2.94, 2.96]}, "guest_off_its_site_Å": 0.8, "largest_move_of_a_host_atom_Å": 0.4, "the_cell's_moment_μB": 0, "highest_filled_orbital": {"eV": 0.21, "percent_on_the_guest": 29}, "lowest_empty_orbital": {"eV": 6.94, "percent_on_the_guest": 2}}, "0": {"nearest_atoms_Å": {"Hf": [2.5, 2.51, 2.7, 3.04], "O": [2.59, 2.69, 2.73, 2.81, 2.85, 2.94, 2.94, 2.98]}, "guest_off_its_site_Å": 0.79, "largest_move_of_a_host_atom_Å": 0.45, "the_cell's_moment_μB": 1, "moment_on_the_guest_μB": 0.02, "highest_filled_orbital": {"eV": 5.02, "percent_on_the_guest": 2}, "lowest_empty_orbital": {"eV": 6.93, "percent_on_the_guest": 2}}, "-1": {"nearest_atoms_Å": {"Hf": [2.49, 2.49, 2.69], "O": [2.58, 2.68, 2.74, 2.84, 2.84, 2.92, 2.96, 3.04, 3.04]}, "guest_off_its_site_Å": 0.76, "largest_move_of_a_host_atom_Å": 0.48, "the_cell's_moment_μB": 0, "highest_filled_orbital": {"eV": 5.18, "percent_on_the_guest": 2}, "lowest_empty_orbital": {"eV": 6.99, "percent_on_the_guest": 1}}}}}, "structure": {"host": {"relaxed_in": "r²SCAN", "relaxed_by": "our DFT code", "cell": {"a": 5.113, "b": 5.182, "c": 5.295, "beta": 99.47}, "sites": [["Hf", "4e", 0.2237, 0.0419, 0.2917], ["O", "4e", 0.052, 0.7423, 0.5215], ["O", "4e", 0.4299, 0.1661, 0.6561]], "starting_structure": "a measured one from the Crystallography Open Database"}, "defect_in_r²SCAN": {"supercell_vectors_Å": [[5.978, -5.182, -5.23], [5.978, 5.182, -5.23], [3.385, 0.0, 10.441]], "the_16_nearest_atoms_from_the_guest_by_charge_Å": {"+5": [["O", 0.29, 1.53, -0.88], ["O", -0.11, 1.05, 1.59], ["O", -0.05, -0.81, -1.75], ["Hf", -2.11, -0.04, 1.54], ["Hf", 1.95, 0.2, -1.86], ["O", 2.41, -1.27, -0.37], ["O", -2.44, 1.35, -0.01], ["O", -2.65, -1.27, -0.17], ["O", 2.72, 1.33, -0.14], ["Hf", 1.31, 2.61, 0.96], ["O", 1.8, -1.26, 2.21], ["Hf", -1.41, -2.51, -1.38], ["O", -0.9, -0.96, 2.91], ["Hf", 1.45, -2.86, 0.96], ["O", 0.37, -3.3, -0.81], ["Hf", -1.43, 2.92, -1.27]], "+4": [["O", -0.08, 1.15, 1.59], ["O", -0.01, -0.72, -1.87], ["O", 0.49, 2.04, -1.09], ["Hf", -2.08, 0.15, 1.51], ["Hf", 1.88, 0.44, -1.83], ["O", 2.43, -1.07, -0.37], ["O", -2.45, 1.55, -0.02], ["O", -2.7, -1.07, -0.2], ["Hf", -1.41, -2.31, -1.39], ["O", 1.82, -1.09, 2.23], ["Hf", 1.41, -2.65, 0.94], ["O", 2.77, 1.5, -0.12], ["Hf", 1.29, 2.75, 0.9], ["O", -0.92, -0.76, 2.96], ["O", 0.37, -3.14, -0.83], ["O", -1.88, 1.54, -2.63]], "+3": [["O", 0.61, -1.88, -0.47], ["O", -0.39, 1.58, 1.23], ["Hf", 2.22, -0.44, -1.15], ["O", 0.1, -1.2, 2.36], ["Hf", -1.67, -0.07, 2.1], ["O", -2.27, -1.5, 0.61], ["Hf", -1.27, 2.42, -0.59], ["O", 2.56, 1.08, 0.31], ["O", -2.72, 1.1, 0.41], ["O", -1.71, -1.49, -2.02], ["O", 1.09, -0.92, -2.84], ["O", -2.01, 1.17, -2.19], ["O", 0.62, 3.13, -0.44], ["Hf", -1.19, -3.04, -0.65], ["O", 2.95, -1.47, 0.55], ["Hf", 1.4, -2.61, 1.59]], "+1": [["Hf", 2.32, -0.82, -0.35], ["Hf", -1.11, 2.22, 0.21], ["O", 1.02, -2.39, 0.26], ["Hf", -0.53, -0.3, -2.63], ["O", -2.02, 0.91, -1.57], ["O", -0.36, 1.51, 2.22], ["O", -1.59, -1.84, -1.38], ["O", 1.27, -1.27, -2.21], ["O", -2.57, 0.86, 1.08], ["O", -2.03, -1.7, 1.27], ["O", 2.65, 0.74, 1.06], ["Hf", -1.36, -0.23, 2.69], ["O", 0.76, 2.93, 0.35], ["O", 0.41, -1.27, 2.88], ["Hf", -3.15, -0.67, -0.36], ["Hf", -0.88, -3.26, 0.06]], "0, not settled": [["Hf", 2.28, -0.9, -0.38], ["Hf", -1.16, 2.19, 0.18], ["O", 0.91, -2.44, 0.3], ["Hf", -0.58, -0.32, -2.61], ["O", -0.41, 1.5, 2.21], ["O", -2.06, 0.9, -1.56], ["O", -1.64, -1.85, -1.37], ["O", 1.22, -1.32, -2.21], ["O", 2.62, 0.73, 1.08], ["O", -2.62, 0.84, 1.07], ["O", -2.1, -1.71, 1.29], ["O", 0.71, 2.92, 0.34], ["Hf", -1.42, -0.22, 2.69], ["O", 0.34, -1.28, 2.9], ["Hf", -3.2, -0.69, -0.35], ["Hf", -0.93, -3.29, 0.09]]}}}, "notes": {"on all the methods": ["Charges from +5 to −1 were calculated, in a supercell of 72 atoms whose images lie 9.5 Å apart. There, at one mean-value k-point, away from Γ, VASP relaxed 107 defect structures with PBEsol, and then, with r²SCAN, the best at each charge that the defect held. A relaxation stops, often at its first step in the second functional, once it is predicted to gain under 4 meV more in the first or 8 meV in the second (16 after its first step), and that gain is counted. One that runs out of steps may have up to 50 meV left. The size correction (after Kumagai and Oba) uses a static permittivity of 15 to 20 by axis. Of the structures in PBEsol, 60 began from random distortions on the reported site, at charges of +3, +2, +1, 0 and −1, and one of these came to no usable end. Where PBEsol left other forms near the best there, the lowest few were relaxed in r²SCAN too. Last, two in PBEsol began from the best structure of a nearby charge. That stage found no clearly lower state that is counted. After all that, three more structures on the reported site were supplied, since other runs of ours suggested a lower state or a further stable charge. At +5, +4 and −1 there were three from a separate search of ours for the same defect, in r²SCAN and HSE06, whose moves of the atoms were copied from a wider supercell. Each was relaxed in r²SCAN in the first supercell and, if it was sound there, in the larger one, which decides. At +5 and +4 it gave the only state that the defect holds by itself in r²SCAN. At −1 it gave no clearly lower state that is counted in r²SCAN. This study's search in PBEsol hadn't reached +5 and +4. No such find was supplied at other charges, whose changes in the larger supercell stay as they were. Any other site is compared with this one as it was before those finds. Each of two sites of O had its own search through the charges. The numbers here are for the site O2, on which the defect costs least in r²SCAN, to within 0.05 eV, at a charge of 0.", "The levels on the other site are only for information, and are from r²SCAN's energies in the first supercell, counted from HSE06's valence-band top. On O1 it costs 0.93 eV more in mid-gap, and has (+1/0) at 4.98 eV.", "Only the nearest neighbours are listed, so longer bonds may be left out.", "An element's sites are numbered in the order in which the structure lists them.", "Every value leaves out spin–orbit coupling, which in r²SCAN hardly changes the host's gap.", "The host was relaxed with its symmetry kept. On a coarser k-mesh that both codes took, VASP's gap with the supercell's PAW files differs from our DFT code's in HSE06 by −0.087 eV (−1.5%), and in DD-RSH-CAM by −0.165 eV (−2.4%). The conduction-band bottom is set by our DFT code's gap, so depths below it from VASP's cells would change by as much against VASP's own.", "DD-RSH-CAM's share of exact exchange comes from the electronic permittivity in r²SCAN, and wasn't made self-consistent. Fitted to the screening in the random-phase approximation on r²SCAN's bands, its inverse range is 1.51 Å⁻¹.", "The search can still miss a lower structure. In 91 settled defects of a random sample, twelve further random starting structures at each charge that they held lowered the least energy at some Fermi level by over 0.1 eV in 11, in r²SCAN's first supercell. The median of those falls was 0.4 eV (17% of the gap), and the largest 1.9 eV. Counting unstable charges too, 27 of 424 states fell by over 0.1 eV. This record's values include no such further random structures.", "To scale any error here, 0.1 eV is 1.8% of this crystal's gap in HSE06. The tests and other runs of ours that the methods' notes cite mostly used earlier builds of the programs."], "on r²SCAN": ["Aligned by the mean electrostatic potential, HSE06's valence-band top lies 0.70 eV below r²SCAN's, and its conduction-band bottom 0.43 eV above r²SCAN's, whose gap is 4.55 eV with the supercell's settings. Unless it is said below, a deep level stays put while those edges move, so its depth changes by that edge's shift.", "With r²SCAN, VASP also relaxed the states that are stable or nearly so in a larger supercell, of 144 atoms whose images lie 12.4 Å apart, and corrected them likewise. That changed their energies by +0.11 eV at +5, +0.03 eV at +4, +0.04 eV at +3, +0.02 eV at +2, −0.02 eV at +1, −0.08 eV at 0 with the electron trapped and +0.04 eV at −1. The results include those changes, while the structures and the relaxation that follows a capture are the first cell's. Any other charge takes the change of the nearest one that was repeated without a trapped carrier. Counting from the valence-band top, the first cell alone gave (+5/+3) at 0.15 eV; (+3/+1) at 0.89 eV; (+1/0) at 5.02 eV; (0/−1) unsettled at 5.57 eV. Not all of that is settled.", "The level (+3/+1) takes more than one electron at once (negative U), and there the charge +2 lies 0.17 eV higher. It isn't known whether the defect can turn negative.", "At a charge of +1, it has 4 Hf at 2.48 to 3.02 Å and 8 O at 2.62 to 2.95 Å, where O had 3 Hf at 2.04 to 2.14 Å and 5 O at 2.53 to 2.93 Å, and lies 0.8 Å off the site. At a charge of +3, it has 2 O at 2.04 Å, where O had 3 Hf at 2.04 to 2.14 Å (of which 3 Hf are now 2.54 to 3.43 Å away), and lies 1.5 Å off the site. At a charge of +4, with one unpaired electron and 56% of the atoms' spin on one O, it has 3 O at 1.97 to 2.36 Å, where O had 3 Hf at 2.04 to 2.14 Å (of which 3 Hf are now 2.58 to 3.15 Å away), and lies 1.7 Å off the site. At a charge of +5, it has 3 O at 1.79 to 1.93 Å, where O had 3 Hf at 2.04 to 2.14 Å (of which 3 Hf are now 2.61 to 3.34 Å away), and lies 1.9 Å off the site. At a charge of 0 the defect has the localised electron. 44% of its orbital is on one Hf, with 23% in all on two more Hf nearby. The first Hf's 6 bonds to O, of 2.02 to 2.18 Å, change by between −0.03 and +0.08 Å, and its bond to Br, of 2.48 Å, hardly changes.", "At a charge of −1 it or the atoms near it can rearrange, but the best such structure that was found misses being stable by 0.01 eV where it comes nearest: it has 4 Hf at 2.44 to 2.83 Å and 6 O at 2.57 to 2.95 Å, where O had 3 Hf at 2.04 to 2.14 Å and 2 O at 2.57 to 2.93 Å, and lies 1.1 Å off the site.", "At a charge of +3 the defect can capture an electron from the conduction-band bottom, which frees 4.66 eV. The atoms then move, by 5.7 amu^½ Å in mass-weighted distance, and give 2.53 eV to phonons, so the emission peaks at 2.13 eV. Of that relaxation, 0.33 eV is the correction for the cell's size, mostly for the ions' polarisation beyond it. The motion and its forces are only those within the cell. By the forces that set off that motion, the phonons' mean energy is 52 meV, and so the Huang–Rhys factor is 49. That makes the band 0.85 eV wide at half its height in the cold, and 0.98 eV at 300 K. The two states' parabolas cross 0.45 eV up, which is the classical barrier to capture without light. Any error in HSE06's gap passes into these energies. This capture is at the level (+3/+2), 1.03 eV above the valence-band top and 4.66 eV below the conduction-band bottom. That isn't among the levels above, since the state at a charge of +2 misses being stable by 0.17 eV where it comes nearest. In that state, with one unpaired electron and 65% of the atoms' spin on one O and one Br, it has 8 O at 2.44 to 2.91 Å and 3 Hf at 2.51 to 2.83 Å, where O had 3 Hf at 2.04 to 2.14 Å and 3 O at 2.53 to 2.93 Å (of which 1 Hf is now 3.00 Å away), and lies 1.1 Å off the site. Stiff modes rule the phonons' mean energy, so the Huang–Rhys factor is a lower bound. In our tests of an earlier version of this method in GaN, emission peaks were 0.15 to 0.9 eV too low, or 4 to 26% of its gap.", "That near the valence-band top, and at so high a charge, (+5/+4) and (+4/+3) may not lie in the gap at all, given the error of the correction for the cell's size. At a charge of +5 the correction for the cell's size is 3.6 eV. It takes the charge as a point, and hasn't been tested here at so high a charge, so what rests on that state is less sure than usual. The study stops at a charge of +5, though the defect may have more electrons to lose. So a level may be missing, and the formation energy too high where the Fermi level is low.", "At a charge of 0 the electron is loosely trapped. In our tests such ones came out up to 1.1 eV deeper than in HSE06, so that charge's energy and levels aren't settled.", "These numbers aren't settled, and are only for information. With the Fermi level at the valence-band top, the formation energy came out at 4.37 eV at a charge of 0. A localised carrier's energy is from an orbital of the distorted cell without it, and moves with its band edge from r²SCAN to HSE06. Counted from the valence-band top, the runs put the level (+1/0) at 4.95 eV.", "Br₂ and O₂ are taken as no richer than at 1000 K and 1 bar, and all else is at 0 K. With the Fermi level less than 0.77 eV above the valence-band top its energy is below zero, so it would form until it had pushed the Fermi level back.", "The size correction reaches 3.6 eV in the first supercell, so the energy at a charge of +5, +4 and +3 is less sure. The level (+5/+4) lies inside r²SCAN's own valence band, and would leave the gap if it moved with that edge to HSE06's. The level (+4/+3) lies inside r²SCAN's own valence band, and would leave the gap if it moved with that edge to HSE06's. By this method, the last hole at a charge of +5 and +4 is bound hardly more deeply, if at all, than one that traps itself in the perfect crystal, which gains 0.40 eV with its self-interaction avoided. So it may belong or pass to the host, and those charges may not be stable. The charge +4 is stable by only 0.04 eV, which is within this method's error, so it may not be stable at all. HSE06 often makes so wide a gap too narrow, by a few tenths of an eV or, in the widest, by over 2 eV, so levels may lie further from one edge or both than is given, and one just inside the true gap may be missed. The edges' error also passes into the formation energies of charged states, and of those with a shallow or localised carrier.", "The chemical potentials rest on energies at 0 K in r²SCAN, by our DFT code, of the elements, the host and any competing phases, each relaxed within its symmetry and searched for lower magnetic states in small cells. Those phases were picked from lists of known and predicted crystals by earlier calculations and learned potentials' estimates, so one may have been missed. Unmeasured cells that seem to be only the host with a little of the guest weren't counted.", "The potentials depend on a compound of which our lists have no measured structure. If it isn't really so stable, the defect would usually cost less."], "on HSE06": ["Our DFT code then relaxed the perfect cell and nine of the defect's structures in HSE06, on the same lattice. The perfect cell's atoms hardly moved. The valence-band top and the gap of 5.72 eV are HSE06's by our DFT code for the crystal's own cell, whose atoms were relaxed likewise, but on a k-mesh and with its symmetry kept. That widened the gap by 0.04 eV.", "At each structure's end our DFT code searched for a lower electronic state, with the net spin free. The atoms were held in that search, so it can miss a state that is lower only once they have moved. For the states that count it found none more than 0.03 eV lower.", "Last, this hybrid relaxed the defect straight from each supplied structure. At +5, +4 and −1 that gave the state that counts, whose gain on relaxing is from there.", "With r²SCAN, VASP also relaxed the states that are stable or nearly so in a larger supercell, of 144 atoms whose images lie 12.4 Å apart, and corrected them likewise. That changed their energies by +0.11 eV at +5, +0.03 eV at +4, +0.04 eV at +3, +0.02 eV at +2, −0.02 eV at +1, −0.08 eV at 0 and +0.04 eV at −1. HSE06 wasn't run in that cell, and its energies at those charges are given the same changes. Any other charge takes the change of the nearest one that was repeated without a trapped carrier. Where its own electron is spread and not trapped, that state takes the change of the one without it. But the hybrid's state takes −0.04 eV at −1 instead, which is r²SCAN's change for another of its structures or spins.", "As the Fermi level rises through the gap, the defect's charge goes from +5 to +3, then +1, then 0, then −1. (+5/+3) lies 0.26 eV above the valence-band top and 5.46 eV below the conduction-band bottom. It takes more than one electron at once, but there the charge +4 lies 0.07 eV higher, so near that a negative U isn't shown. (+3/+1) lies 0.91 eV above the valence-band top and 4.81 eV below the conduction-band bottom. It takes more than one electron at once (negative U), and there the charge +2 lies 0.25 eV higher. (+1/0) lies 5.22 eV above the valence-band top and 0.50 eV below the conduction-band bottom. (0/−1) lies 5.50 eV above the valence-band top and 0.22 eV below the conduction-band bottom.", "Counting from the valence-band top, the study from r²SCAN's energies, in HSE06's gap of 5.68 eV on r²SCAN's structure, has (+5/+4) at 0.07 eV; (+4/+3) at 0.16 eV; (+3/+1) at 0.86 eV; (+1/0) at 4.95 eV. That study's energy at a charge of 0 isn't plain r²SCAN's, whose self-interaction tends to spread a carrier. The trapped electron's energy is taken from its orbital, as calculated in the same structure without that carrier. Not all of that study's levels are settled.", "At a charge of +1, it has 4 Hf at 2.48 to 3.02 Å and 8 O at 2.62 to 2.94 Å, where O had 3 Hf at 2.04 to 2.14 Å and 5 O at 2.53 to 2.94 Å, and lies 0.8 Å off the site. At a charge of 0, with one unpaired electron and 54% of the atoms' spin on two Hf, it has 3 Hf at 2.49 to 2.69 Å and 8 O at 2.60 to 2.98 Å, where O had 3 Hf at 2.04 to 2.14 Å and 5 O at 2.53 to 2.94 Å, and lies 0.8 Å off the site. At a charge of +3, it has 2 O at 1.99 Å, where O had 3 Hf at 2.04 to 2.14 Å (of which 3 Hf are now 2.55 to 3.46 Å away), and lies 1.5 Å off the site. At a charge of −1, it has 3 Hf at 2.49 to 2.69 Å and 9 O at 2.58 to 3.03 Å, where O had 3 Hf at 2.04 to 2.14 Å and 6 O at 2.53 to 2.94 Å, and lies 0.8 Å off the site. At a charge of +5, it has 3 O at 1.75 to 1.90 Å, where O had 3 Hf at 2.04 to 2.14 Å (of which 3 Hf are now 2.60 to 3.35 Å away), and lies 1.9 Å off the site.", "The defect's own relaxation in HSE06 gained 0.76 eV at +5, 0.51 eV at +4, 0.04 eV at +3, 0.07 eV at +2, 0.01 eV at +1, 0.01 eV at 0 and 0.60 eV at −1. With self-interaction taken out, the study in r²SCAN traps an electron 0.73 eV from the conduction-band bottom, at a charge of 0. Methods can differ by half an eV or more on such a carrier, even on one structure.", "The following capture's numbers are only for information, and aren't settled, since one of its two states isn't counted as stable. At a charge of +3 the defect can capture an electron from the conduction-band bottom, which frees 4.56 eV. The atoms then move, by 6.2 amu^½ Å in mass-weighted distance, and give 2.93 eV to phonons, so the emission peaks at 1.63 eV. Of that relaxation, 0.33 eV is the correction for the cell's size, mostly for the ions' polarisation beyond it. The motion and its forces are only those within the cell. By the forces that set off that motion, the phonons' mean energy is 55 meV, and so the Huang–Rhys factor is 54. That makes the band 0.94 eV wide at half its height in the cold, and 1.06 eV at 300 K. The two states' parabolas cross 0.23 eV up, which is the classical barrier to capture without light. Any error in HSE06's gap passes into these energies. This capture is at the level (+3/+2), 1.16 eV above the valence-band top and 4.56 eV below the conduction-band bottom. That isn't among the levels above, since the state at a charge of +2 misses being stable by 0.25 eV where it comes nearest. In that state, with one unpaired electron and 81% of the atoms' spin on one O and one Br, it has 3 O at 2.34 to 2.84 Å and 3 Hf at 2.52 to 2.82 Å, where O had 3 Hf at 2.04 to 2.14 Å (of which 1 Hf is now 3.05 Å away), and lies 1.1 Å off the site.", "That near the valence-band top, and at so high a charge, (+5/+3) may not lie in the gap at all, given the error of the correction for the cell's size. At a charge of +5 the correction for the cell's size is 2.5 eV. It takes the charge as a point, and hasn't been tested here at so high a charge, so what rests on that state is less sure than usual. The study stops at a charge of +5, though the defect may have more electrons to lose. So a level may be missing where the Fermi level is low.", "No starting structure in the search itself put a second electron into the first one's distortion, so a state with two may lie lower than any here, which would deepen its level or add one.", "In the study in r²SCAN, the last hole at a charge of +5 is bound hardly more deeply, if at all, than one that traps itself in the perfect crystal, which gains 0.40 eV with its self-interaction avoided. So it may belong or pass to the host, and that charge may not be stable. HSE06 often makes so wide a gap too narrow, by a few tenths of an eV or, in the widest, by over 2 eV, so levels may lie further from one edge or both than is given, and one just inside the true gap may be missed."], "on DD-RSH-CAM": ["Our DFT code then relaxed the perfect cell and nine of the defect's structures in DD-RSH-CAM, on the same lattice. The perfect cell's atoms moved by up to 0.02 Å, which gained 0.04 eV, and the defect's structures were given the same moves beforehand. The valence-band top and the gap of 6.84 eV are DD-RSH-CAM's by our DFT code for the crystal's own cell, whose atoms were relaxed likewise, but on a k-mesh and with its symmetry kept. That widened the gap by 0.09 eV. DD-RSH-CAM's share of exact exchange falls from 100% at short range to 22% at long range, which is the inverse of the crystal's electronic permittivity, and is half way between at 0.3 Å. Where a band edge is made of d levels whose shell isn't full, DD-RSH-CAM's gap can be far too wide: by 1 to 3 eV in the monoxides from MnO to NiO (Liu et al., 2020, J. Phys.: Condens. Matter 32, 015502). In our tests it is 0.7 eV too wide in TiO₂, whose shell is empty, and in LiCoO₂, whose cobalt has no moment, it is 6.5 eV where HSE06 gives 4.2.", "At each structure's end our DFT code searched for a lower electronic state, with the net spin free. The atoms were held in that search, so it can miss a state that is lower only once they have moved. For the states that count it found none more than 0.03 eV lower.", "Last, this hybrid relaxed the defect straight from each supplied structure. At +5, +4 and −1 that gave the state that counts, whose gain on relaxing is from there.", "With r²SCAN, VASP also relaxed the states that are stable or nearly so in a larger supercell, of 144 atoms whose images lie 12.4 Å apart, and corrected them likewise. That changed their energies by +0.11 eV at +5, +0.03 eV at +4, +0.04 eV at +3, +0.02 eV at +2, −0.02 eV at +1, −0.08 eV at 0 and +0.04 eV at −1. DD-RSH-CAM wasn't run in that cell, and its energies at those charges are given the same changes. Any other charge takes the change of the nearest one that was repeated without a trapped carrier. Where its own electron is spread and not trapped, that state takes the change of the one without it. But the hybrid's state takes −0.04 eV at −1 instead, which is r²SCAN's change for another of its structures or spins.", "As the Fermi level rises through the gap, the defect's charge goes from +5 to +4, then +3, then +1, then 0, then −1. (+5/+4) lies 0.94 eV above the valence-band top and 5.90 eV below the conduction-band bottom. (+4/+3) lies 1.06 eV above the valence-band top and 5.78 eV below the conduction-band bottom. (+3/+1) lies 1.59 eV above the valence-band top and 5.26 eV below the conduction-band bottom. It takes more than one electron at once (negative U), and there the charge +2 lies 0.13 eV higher. (+1/0) lies 5.99 eV above the valence-band top and 0.85 eV below the conduction-band bottom. (0/−1) lies 6.28 eV above the valence-band top and 0.56 eV below the conduction-band bottom.", "Counting from the valence-band top, the study from r²SCAN's energies, in HSE06's gap of 5.7 eV, has (+5/+4) at 0.07 eV; (+4/+3) at 0.16 eV; (+3/+1) at 0.86 eV; (+1/0) at 4.95 eV. That puts (+5/+4) 5.61 eV, (+4/+3) 5.52 eV, (+3/+1) 4.83 eV and (+1/0) 0.73 eV below HSE06's conduction-band bottom. That study's energy at a charge of 0 isn't plain r²SCAN's, whose self-interaction tends to spread a carrier. The trapped electron's energy is taken from its orbital, as calculated in the same structure without that carrier. Not all of that study's levels are settled.", "At a charge of +1, it has 4 Hf at 2.49 to 3.03 Å and 8 O at 2.62 to 2.96 Å, where O had 3 Hf at 2.04 to 2.13 Å and 5 O at 2.52 to 2.95 Å, and lies 0.8 Å off the site. At a charge of 0, with one unpaired electron and 56% of the atoms' spin on two Hf, it has 4 Hf at 2.50 to 3.04 Å and 8 O at 2.59 to 2.98 Å, where O had 3 Hf at 2.04 to 2.13 Å and 5 O at 2.52 to 2.95 Å, and lies 0.8 Å off the site. At a charge of +3, it has 2 O at 1.97 Å, where O had 3 Hf at 2.04 to 2.13 Å (of which 3 Hf are now 2.55 to 3.48 Å away), and lies 1.6 Å off the site. At a charge of −1, it has 3 Hf at 2.49 to 2.69 Å and 8 O at 2.58 to 3.04 Å, where O had 3 Hf at 2.04 to 2.13 Å and 6 O at 2.52 to 2.95 Å, and lies 0.8 Å off the site. At a charge of +4, with one unpaired electron and 72% of the atoms' spin on one O, it has 2 O at 1.93 to 1.97 Å, where O had 3 Hf at 2.04 to 2.13 Å (of which 3 Hf are now 2.58 to 3.18 Å away), and lies 1.7 Å off the site.", "The defect's own relaxation in DD-RSH-CAM gained 0.80 eV at +5, 0.55 eV at +4, 0.09 eV at +3, 0.17 eV at +2, 0.01 eV at +1, 0.02 eV at 0 and 0.61 eV at −1. With self-interaction taken out, the study in r²SCAN traps an electron 0.73 eV from the conduction-band bottom, at a charge of 0. Methods can differ by half an eV or more on such a carrier, even on one structure.", "The following capture's numbers are only for information, and aren't settled, since one of its two states isn't counted as stable. At a charge of +3 the defect can capture an electron from the conduction-band bottom, which frees 5.13 eV. The atoms then move, by 6.6 amu^½ Å in mass-weighted distance, and give 3.30 eV to phonons, so the emission peaks at 1.83 eV. Of that relaxation, 0.33 eV is the correction for the cell's size, mostly for the ions' polarisation beyond it. The motion and its forces are only those within the cell. By the forces that set off that motion, the phonons' mean energy is 55 meV, and so the Huang–Rhys factor is 60. That makes the band 1.00 eV wide at half its height in the cold, and 1.13 eV at 300 K. The two states' parabolas cross 0.25 eV up, which is the classical barrier to capture without light. Any error in DD-RSH-CAM's gap passes into these energies. This capture is at the level (+3/+2), 1.71 eV above the valence-band top and 5.13 eV below the conduction-band bottom. That isn't among the levels above, since the state at a charge of +2 misses being stable by 0.13 eV where it comes nearest. In that state, with one unpaired electron and 66% of the atoms' spin on one O, it has 7 O at 2.37 to 2.89 Å and 3 Hf at 2.52 to 2.85 Å, where O had 3 Hf at 2.04 to 2.13 Å and 3 O at 2.52 to 2.95 Å (of which 1 Hf is now 3.02 Å away), and lies 1.1 Å off the site.", "At a charge of +5 the correction for the cell's size is 2.5 eV. It takes the charge as a point, and hasn't been tested here at so high a charge, so what rests on that state is less sure than usual. The study stops at a charge of +5, though the defect may have more electrons to lose. So a level may be missing where the Fermi level is low.", "No starting structure in the search itself put a second electron into the first one's distortion, so a state with two may lie lower than any here, which would deepen its level or add one.", "The charge +4 is stable by only 0.06 eV, which is within this method's error, so it may not be stable at all. In the study in r²SCAN, the last hole at a charge of +5 and +4 is bound hardly more deeply, if at all, than one that traps itself in the perfect crystal, which gains 0.40 eV with its self-interaction avoided. So it may belong or pass to the host, and those charges may not be stable.", "The search can miss holes that are trapped on separate anions, and the hybrid was given a further start for them only where its notes say so, on one choice of atoms. So a state with several holes may lie lower than any here, by some tenths of an eV or more, which would move or add levels on the valence band's side."]}, "run_times": ["HSE06 single point, with a search for lower states, in our DFT code, 2 runs (72 atoms): 380 to 696 s each on 8 vCPUs (AMD EPYC, Intel Xeon).", "HSE06 relaxation, with a search for lower states, in our DFT code, 7 runs (72 atoms): 234 to 2,523 s each on 8 vCPUs (AMD EPYC, Intel Xeon).", "HSE06 band edges of the host in our DFT code (12 atoms): 18 s on 16 vCPUs (AMD EPYC).", "HSE06 relaxation of the host's own cell in our DFT code (12 atoms): 77 s on 8 vCPUs (AMD EPYC).", "HSE06 band edges of the host in our DFT code (12 atoms): 34 s on 8 vCPUs (AMD EPYC).", "HSE06 relaxation, with a search for lower states, in our DFT code, 4 runs (72 atoms): 19 to 31 s each on one H200.", "DD-RSH-CAM single point, with a search for lower states, in our DFT code, 2 runs (72 atoms): 658 to 1,198 s each on 8 vCPUs (AMD EPYC, Intel Xeon).", "DD-RSH-CAM relaxation, with a search for lower states, in our DFT code, 7 runs (72 atoms): 457 to 3,677 s each on 8 vCPUs (AMD EPYC, Intel Xeon).", "DD-RSH-CAM band edges of the host in our DFT code (12 atoms): 44 s on 16 vCPUs (AMD EPYC).", "DD-RSH-CAM relaxation of the host's own cell in our DFT code (12 atoms): 110 s on 8 vCPUs (AMD EPYC).", "DD-RSH-CAM band edges of the host in our DFT code (12 atoms): 155 s on 8 vCPUs (Intel Xeon).", "DD-RSH-CAM relaxation, with a search for lower states, in our DFT code, 4 runs (72 atoms): 31 to 51 s each on one H200.", "HSE06 single point of a reference in our DFT code, 2 runs (2 to 4 atoms): 10 to 15 s each on 8 vCPUs (AMD EPYC).", "r²SCAN single point, with a search for lower states, in our DFT code, 6 runs (72 atoms): 51 to 299 s each on 8 vCPUs (AMD EPYC, Intel Xeon).", "r²SCAN single point of a reference in our DFT code, 2 runs (2 to 4 atoms): 4 to 9 s each on 8 vCPUs (AMD EPYC, Intel Xeon).", "G₀W₀ of the host in our DFT code (12 atoms): 7 s on 32 vCPUs (AMD EPYC).", "G₀W₀ of a doped supercell in our DFT code, 3 runs (72 atoms): 76 to 198 s each on 16 vCPUs (Intel Xeon)."]}